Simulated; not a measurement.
{"formula": "AlN", "space_group": "P6_3mc", "property": "core-level shift in X-ray photoemission", "of": {"line": "N 1s", "reference": "TiN, in space group 225"}, "method": {"name": "r²SCAN without spin–orbit coupling, with a core electron taken out of one atom in a supercell of 72 atoms, and the valence electrons relaxed (ΔSCF). Our own script subtracts the reference crystal's result", "program": "VASP 6.6.1, with our DFT code and pydefect 0.10.1 for a charged supercell's images", "known_error": "In our tests on 31 lines of mostly covalent crystals with a gap and no oxygen or halogen, it missed the measured shifts by 0.3 eV on average, usually too high, and by about 0.9 in diamond, AlN and ZnS, while in ionic oxides most shifts were about 1 eV too high."}, "notes": ["The hole leaves the supercell charged. The screening part includes a correction of +0.54 eV for its periodic images, with the electrons' permittivity of 4.1 to 4.3 that our DFT code gives in r²SCAN.", "Counted from the valence band's top, as the known error's measurements of such crystals are too, a shift tells as much of that top as of the atom's charge. Counted from the Fermi level, as most spectra are, the line would lie higher by up to that top's real distance from the conduction band. The top is r²SCAN's, whose error differs between kinds of state, so a small shift between two crystals with unlike tops may be the functional's.", "A positive shift is a higher binding energy than the reference's. The initial-state part is from the level's depth in the ground state, and the screening part is positive where the hole is screened less well than in the reference. Satellites, vibrations and surfaces are left out.", "The level's depth is from the crystal's own cell, and the screening part from two runs of the supercell with the same settings, with the hole and without. There the hole's atom is a species of its own, and the others may have softer PAW files.", "The reference was calculated at its measured structure.", "The remaining notes are on the crystal's structure and ground state.", "The gap in r²SCAN is typically 20 to 30% too narrow, by our tests."], "caution": "The crystal's structure or ground state is in some doubt; see the notes after the results.", "structure": {"cell": {"a": 3.107, "c": 4.979}, "sites": [["Al", "2b", "1/3", "2/3", 0], ["N", "2b", "1/3", "2/3", 0.3816]], "relaxed_in": "r²SCAN", "starting_structure": "a measured one from the Crystallography Open Database"}, "values": {"binding_energy_from_the_valence_band_top_eV": 394.84, "binding_energy_shift_eV": -2.33, "initial_state_part_eV": -3.96, "screening_part_eV": 1.63, "counted_from": "the valence band's top", "reference_counted_from": "the Fermi level"}, "measured": ["The measured binding energy of the core level of its N atoms is 393.87 eV, for the 1s line, counted from the valence band's top, at room temperature, by x-ray photoemission, on a film (Veal et al., Applied Physics Letters, 2008)."], "ground_state": {"method": "r²SCAN", "program": "our DFT code", "energy_above_hull_meV_per_atom": 0, "magnetic_order": "none"}, "notes_on_the_results": {"notes": ["The remaining notes are on the crystal's structure and ground state.", "Only estimates put some other structures of this formula higher, so one may still be lower. They rest partly on a stored DFT result in our DFT code's r²SCAN, and partly on structures that a learned potential relaxed, and DFT didn't."]}, "run_times": {"this_property": ["Our DFT code, r²SCAN DFPT permittivity and Born charges with their ground state (4 atoms, 320 k-points, 320-point k-mesh for the density and further k-points of its own for the field's response): 5 s on 4 vCPUs (AMD EPYC).", "pydefect, image-charge correction: 2 s on 4 vCPUs (AMD EPYC).", "Its runs, timed or not, include those on its reference."]}}